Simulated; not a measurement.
{"series": "Permittivity and gap: perovskite CaTiO₃ with 2 Na for Ca and 2 M for Ti in 8 formula units, with its cations in a quasi-random order, stress-free", "what_changes": "M", "about": "These values are gathered from the members' own records, and the series may have further members that aren't given here. A pair of members is compared in the methods that have both. The methods disagree on it if two put it in opposite orders, each by more than any stated margin, and it's otherwise too close to tell if one is within that margin. Signs are counted likewise. A percentage is null where the mean size is within the margin. Agreement between methods doesn't show that they're right.", "quantities": [{"quantity": "1000 over the mean static permittivity", "methods_and_checks": ["DFT in VASP at 0 K, in small ordered cells, from structures that the learned potential PET-MAD proposed. Each functional has its own relaxations. A ferroelectric cell's permittivity is that of one frozen domain. So a dopant or strain that makes it more polar can lower it here, and yet raise it at room temperature, by bringing the Curie point nearer. No such permittivity has a check against measurements. Of the checks against measurements that bear on such cells, r²SCAN+rVV10 passed 2 and missed 3, as the members' records say. It missed the check of changes with doping and alloying. A doped cell is one arrangement in one shape of cell, either of which can decide the sign of a change. Undoped CaTiO₃'s permittivity in r²SCAN+rVV10 is about 290 to 590 along its axes, against a measured 170 at room temperature (quoted by Železný and others)."], "members": [{"member": "Nb", "note": "As the cell repeats, its added Na and Nb atoms form endless rows of sites under 4 Å apart. By formal charges, its ions' shifts give a polarisation in µC/cm² of 17 in r²SCAN+rVV10, 18.5 in PBEsol and 14.7 in the LDA. Its own record lists a doubt.", "r²SCAN+rVV10": 6.7, "PBEsol": 7.7, "LDA": 8.6}, {"member": "Ta", "note": "As the cell repeats, its added Na and Ta atoms form endless rows of sites under 4 Å apart. Its own record lists a doubt.", "LDA": 9.0}]}, {"quantity": "the permittivity between fields of ±1 MV/cm along the most polarisable axis", "methods_and_checks": ["DFT in VASP at 0 K, in small ordered cells, from structures that the learned potential PET-MAD proposed. Each functional has its own relaxations. Of the checks against measurements that bear on such cells, r²SCAN+rVV10 passed none and missed 1, as the members' records say. A doped cell is one arrangement in one shape of cell, either of which can decide the sign of a change."], "members": [{"member": "Nb", "note": "As the cell repeats, its added Na and Nb atoms form endless rows of sites under 4 Å apart. Its own record lists a doubt.", "r²SCAN+rVV10": 129.0, "PBEsol": 135.0, "LDA": 107.0}, {"member": "Ta", "note": "As the cell repeats, its added Na and Ta atoms form endless rows of sites under 4 Å apart. Its own record lists a doubt.", "LDA": 100.0}]}, {"quantity": "the gap, in eV", "methods_and_checks": ["DFT in VASP at 0 K, in small ordered cells, from structures that the learned potential PET-MAD proposed. Each functional has its own relaxations, but for the hybrids and any G₀W₀, which are on the r²SCAN+rVV10 structures. Of the checks against measurements that bear on such cells, HSE06 passed 1 and missed none, as the members' records say. A doped cell is one arrangement in one shape of cell, either of which can decide the sign of a change."], "members": [{"member": "Nb", "note": "As the cell repeats, its added Na and Nb atoms form endless rows of sites under 4 Å apart. Its own record lists a doubt.", "r²SCAN+rVV10": 2.81, "PBEsol": 2.44, "LDA": 2.43, "HSE06": 3.94, "dielectric-dependent hybrid": 3.94}, {"member": "Ta", "note": "As the cell repeats, its added Na and Ta atoms form endless rows of sites under 4 Å apart. Its own record lists a doubt.", "r²SCAN+rVV10": 2.9, "PBEsol": 2.53, "LDA": 2.51, "HSE06": 4.06, "dielectric-dependent hybrid": 4.09}], "agreement": {"margin": 0.02, "all methods": {"on_each_member's_sign": {"agree": 2, "disagree": 0}, "on_each_pair's_order": {"agree": 1, "disagree": 0}}, "PBEsol against r²SCAN+rVV10": {"on_each_member's_sign": {"agree": 2, "disagree": 0}, "on_each_pair's_order": {"agree": 1, "disagree": 0}, "mean_difference": -0.37, "mean_absolute_difference_as_percent_of_the_mean_size": 13.0, "mean_absolute_difference_in_changes_between_members_as_percent_of_their_mean_size": 0.0}, "LDA against r²SCAN+rVV10": {"on_each_member's_sign": {"agree": 2, "disagree": 0}, "on_each_pair's_order": {"agree": 1, "disagree": 0}, "mean_difference": -0.385, "mean_absolute_difference_as_percent_of_the_mean_size": 13.5, "mean_absolute_difference_in_changes_between_members_as_percent_of_their_mean_size": 11.1}, "HSE06 against r²SCAN+rVV10": {"on_each_member's_sign": {"agree": 2, "disagree": 0}, "on_each_pair's_order": {"agree": 1, "disagree": 0}, "mean_difference": 1.14, "mean_absolute_difference_as_percent_of_the_mean_size": 40.1, "mean_absolute_difference_in_changes_between_members_as_percent_of_their_mean_size": 33.3}, "dielectric-dependent hybrid against r²SCAN+rVV10": {"on_each_member's_sign": {"agree": 2, "disagree": 0}, "on_each_pair's_order": {"agree": 1, "disagree": 0}, "mean_difference": 1.16, "mean_absolute_difference_as_percent_of_the_mean_size": 40.6, "mean_absolute_difference_in_changes_between_members_as_percent_of_their_mean_size": 66.7}}}]}